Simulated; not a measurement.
{"film": "amorphous In–Zn oxide (In:Zn = 1:3)", "defect": "one added O", "series": "Added O atoms in amorphous In–Zn oxide (In:Zn = 1:3), from site to site", "method": "Plane-wave PAW DFT in our DFT code, at the one k-point (¼, ¼, ¼) and at the film's own fixed lattice. r²SCAN found the structures, with the middle of a smooth cutoff at 330 eV in the searches and then at 540 eV. HSE06, DD-PBE0 and HISS are single points at those structures, at 510 eV. DD-PBE0 has 1/ε∞ = 0.252 of exact exchange, by the film's calculated ε∞, and HISS is a double range-separated hybrid. An even number of electrons was relaxed without spin, and then tested for a lower magnetic state in r²SCAN, but in the hybrids only at a peroxide's saddles with a narrow gap. \"HSE06, relaxed\" is no single point, but has each structure converged again in HSE06. At each charge DFT relaxed starting structures about the site. Where a first round of those gave a form of the wanted sort, with an even number of electrons, a learned potential proposed more. The lowest form of that sort was taken, which needn't be the lowest in the cell. Where hops were searched, it then settled, step by step, into any lower minimum that it reaches with its charge kept, either over less than 0.2 eV or, if that minimum is no hop away, by a way no higher than its lowest hop. The film wasn't annealed about it. At −2 the added O is an oxide ion like the rest, and is taken to be the one that is left over when all O are matched to the perfect film's sites by the least movement. At 0 two O are bonded, as a peroxide. The first starts lay within about 3.5 Å of the chosen O, and were followed wherever they relaxed to. The charge −1, which has one hole within 4.2 Å of the added O, was searched from their forms. A single hole counts as trapped if two atoms have at least 0.45 of its spin in r²SCAN, by Hirshfeld's moments. r²SCAN tends to spread a hole, and to distort the film too little about it. It may find none where a hybrid would, and the hybrids' single points may bind one too weakly. That, or a missed form, would make the correlation energy U too low. So a hole was also relaxed in HSE06 directly, with the metals pushed back from one O near the defect, and the spin set there. It began from r²SCAN's lowest minimum, or from the form with no hole, and r²SCAN's starts may include its result. In \"HSE06, relaxed\", levels and comparisons between sites take the lower of the two forms, unless that hole went over 4.2 Å away. Where it's over 0.1 eV the lower, those comparisons leave out the other methods' values that involve this charge, as a film's means always do. They leave out those values in every method where HSE06's hole didn't stay at the defect, and r²SCAN's lies over 0.2 eV above one that spread or went elsewhere. A formation energy has the Fermi level at the same method's conduction edge, counts O from ½O₂ at rest, and has Kumagai and Oba's correction for a charge's images. A level (q/q′) is the Fermi level at which those charges' lowest forms tie. Unless they say otherwise, levels are counted from the same method's conduction edge in the perfect cell, with its atoms at rest, so a positive one is in the band. The valence edge is that cell's highest filled level, and a level under it means that the holes would rather be in the band. Two charges' forms may lie at different places, and what is calculated from both then includes the energy of that move. The edges are from a 2×2×2 mesh through Γ. Electrons that spread over more than a quarter of the atoms are the band's, and give no value. Atoms' charges and spins, lengths and harmonic wavenumbers are r²SCAN's, the last with all but the defect's own atoms held. A free energy adds the ideal gases, those atoms' modes and an O₂'s spin states, less the chosen O's three modes for each O of the film that those atoms include or replace, and no other change in the film's vibrations or edges. To see whether the glass itself had relaxed, each of r²SCAN's forms was undone and relaxed, which can miss a gain. A form one hop away wasn't, and may include one. It's the end of a hop that was recorded, and others may end lower. In, Ga and Zn count as bonded to O, F or N within 2.65, 2.35 and 2.5 Å, and to Cl within 0.35 more. Two anions are bonded within 2.1 Å, or 2.3 with Cl. A metal's count of O leaves out an added O₂. Its bond to O is broken or made if it passes that length by 0.15 Å on both sides. Coordinates are in Å from the middle of the defect's anions, or from the O that has most of a lone hole, as are a form's distances to the chosen site and to other forms. The film's change leaves out any atom that is added or taken out, with its bonds.", "film's_making": "The film is modelled by 7 cubic, periodic and stoichiometric cells of 153 atoms, with no surface and no hydrogen of their own. A learned potential cooled each from a melt, at 30 K/ps from 1,900 to 700 K, at no pressure. Most compositions were cooled more slowly, but those like this one then tend to crystallise. 3 more of this film's cells were dropped for beginning to crystallise. r²SCAN relaxed the cells to zero pressure, though a cube keeps a shear stress of about 1 GPa, and aged them: it put a vacancy (neutral, and +2) or a proton at each O, or a hydride beside each metal atom, relaxed, undid that and relaxed again, and kept any form that was over 0.04 eV lower with no O–O or metal–metal bond. A wider search can still find lower ones. A sputtered or ALD film isn't made so, and its structure may differ.", "known_errors": "At 30 sites of ten such defects in three compositions, r²SCAN's search was repeated with up to twice the starts and other random shakes. Of their 55 forms, 51 kept their energy within 0.05 eV. The other four differed by 0.3 to 0.5 eV (20 to 35% of r²SCAN's mean gap), two each way, so a search can miss a lower form. In cells four times as large, relaxed again in r²SCAN at the lower cutoff and with no new search, 55 formation energies moved by 0.13 eV, and 39 levels by 0.12 (root mean squares; both about 9% of that gap). Those of charged added O, of two holes and of two trapped electrons moved by up to 0.5. At the same structures, 16 r²SCAN levels differed in VASP by 0.04 eV, and 47 formation energies by 0.08 (root mean squares; 3 and 6% of that gap). From each method's conduction edge, 27 two-electron levels of added O, and of N, F or Cl in an O's place, lay on average 0.60 eV higher in r²SCAN than in the RPA with G₀W₀'s edge, and 0.42 higher in HSE06 (20 and 14% of G₀W₀'s gap). DD-PBE0's and HISS's differed from the RPA's by 2 and 4% of it (root mean squares).", "lab_check": "No energy or level of this defect in an amorphous film was compared with a measurement, so those and their trends with composition are unchecked. We found no sound measured energy of a peroxide of In, Ga or Zn. In crystals, the enthalpies of making Li₂O₂, SrO₂ and BaO₂ from their metals' oxides and O₂ were compared with measured ones, at 298 K and with r²SCAN's harmonic modes. HSE06's were too high by 0.29 eV for each added O (a root mean square; 49% of their size), which misses our bar of 0.2 eV, DD-PBE0's by 49%, HISS's by 41% and r²SCAN's by 27%. HSE06's changes between metals were off by 17% of the measured changes, within our bar of 50%. HSE06's gap of amorphous InGaZnO₄ is 21% under measured ones, and DD-PBE0's and HISS's are 8 to 9% over.", "cell": {"atoms": "In18 Zn54 O81", "side_Å": 12.4, "film's_density_g/cm³": 6.03}, "site": "cell 5, site 72, an O that was chosen at random, apart from its cell's others", "cell's_gap_eV": {"r²SCAN": 1.01, "HSE06": 2.14, "DD-PBE0": 2.84, "HISS": 3.02, "HSE06, relaxed": 2.17}, "calculated_static_permittivity_in_the_correction": 13.3, "charges": [{"charge": "0", "starting_structures": "48", "it_is": "a peroxide ion", "bonds": ["O–O at 1.484 Å"], "its_anions": [{"atom": "O", "its_metals_(and_how_many_O_each_has)": "Zn at 2.06 Å (4 O), Zn at 2.06 Å (5 O), In at 2.40 Å (6 O)", "Bader_charge_e": -0.71}, {"atom": "O", "its_metals_(and_how_many_O_each_has)": "Zn at 1.96 Å (4 O), Zn at 2.16 Å (5 O), Zn at 2.24 Å (5 O)", "Bader_charge_e": -0.7}], "from_the_chosen_site_Å": 3.24, "film's_change": {"furthest_move": "Zn by 0.47 Å", "bonds_broken": "2 Zn–O", "bonds_made": "1 Zn–O"}, "atoms_within_3.5_Å_xyz": "O -0.27 0.61 -0.32; O 0.27 -0.61 0.32; Zn -0.95 -0.22 -2.08; Zn 1.51 -0.11 1.75; Zn -1.89 1.09 0.84; Zn -1.58 -1.74 0.91; Zn 0.68 -2.36 -0.87; O 0.89 -1.10 -2.39; O -2.19 -1.55 -1.00; O -1.84 -0.26 2.26; In 0.73 2.19 -1.84; O 0.75 1.41 2.79; O -1.39 1.88 -2.22; O -0.32 -3.21 0.76; O 3.24 -0.23 0.94; O 0.78 -1.50 3.04", "its_own_atoms'_wavenumbers_cm⁻¹": [855, 474, 406, 333, 285, 269], "highest_filled_Kohn–Sham_level,_where_it's_over_the_valence_edge_and_lies_at_the_defect,_from_the_conduction_edge_eV": {"HSE06, relaxed": -2.02}, "formation_energy_eV": {"r²SCAN": 0.61, "HSE06": 0.76, "DD-PBE0": 0.75, "HISS": 0.61, "HSE06, relaxed": 0.75}, "to_add_for_a_free_energy_eV": {"against": "0.2 bar of O₂"}}, {"charge": "−1", "starting_structures": "9, of which 8 spread the hole over many atoms", "its_anions": [{"atom": "O", "its_metals_(and_how_many_O_each_has)": "Zn at 1.91 Å (4 O), Zn at 1.98 Å (5 O), Zn at 2.06 Å (5 O), Zn at 2.41 Å (5 O)", "Bader_charge_e": -0.98, "spin": 0.5}], "atoms_with_at_least_0.1_of_the_hole's_spin": [{"atom": "O", "its_metals_(and_how_many_O_each_has)": "Zn at 1.91 Å (4 O), Zn at 1.98 Å (5 O), Zn at 2.06 Å (5 O), Zn at 2.41 Å (5 O)", "Bader_charge_e": -0.98, "spin": 0.5, "is_the_defect's_own_atom": true}, {"atom": "O", "its_metals_(and_how_many_O_each_has)": "Zn at 1.92 Å (5 O), Zn at 1.96 Å (4 O), In at 2.13 Å (6 O)", "Bader_charge_e": -1.07, "spin": 0.34, "from_the_first_Å": 2.21, "is_the_defect's_own_atom": false}], "from_the_chosen_site_Å": 3.0, "film's_change": {"furthest_move": "O by 0.88 Å", "move_over_0.5_Å": "2 O", "bonds_broken": "2 Zn–O", "bonds_made": "1 Zn–O"}, "atoms_within_3.5_Å_xyz": "O 0.00 0.00 0.00; Zn 1.12 0.79 1.33; Zn 0.47 -1.55 -1.14; Zn -1.79 -0.80 0.64; O -0.66 1.92 -0.88; Zn -1.01 0.51 -2.13; O -0.66 -2.40 0.56; O 0.73 -0.27 -2.70; O -2.48 -0.65 -1.28; O 0.50 -0.56 2.78; O -2.10 0.73 1.94; Zn -2.07 2.08 0.47; O 2.95 0.74 0.64; O 2.12 -2.50 -0.73; Zn 0.16 -2.47 2.31; O 0.48 2.34 2.46", "formation_energy_eV": {"r²SCAN": 0.91, "HSE06": 1.1, "DD-PBE0": 0.78, "HISS": 0.58, "HSE06, relaxed": 1.07}, "of_which_the_images'_correction_in_r²SCAN_eV": 0.11, "the_hole_as_it_relaxed_in_HSE06_directly,_with_that_method's_lengths_and_spins": {"its_anions": [{"atom": "O", "its_metals_(and_how_many_O_each_has)": "Zn at 1.99 Å (4 O), Zn at 2.04 Å (5 O), Zn at 2.06 Å (5 O), Zn at 2.28 Å (5 O)", "spin": 0.6}], "atoms_with_at_least_0.1_of_the_hole's_spin": [{"atom": "O", "its_metals_(and_how_many_O_each_has)": "Zn at 1.99 Å (4 O), Zn at 2.04 Å (5 O), Zn at 2.06 Å (5 O), Zn at 2.28 Å (5 O)", "spin": 0.6, "is_the_defect's_own_atom": true}, {"atom": "O", "its_metals_(and_how_many_O_each_has)": "Zn at 1.94 Å (5 O), Zn at 1.99 Å (5 O), Zn at 2.05 Å (4 O), Zn at 2.06 Å (5 O)", "spin": 0.1, "from_the_first_Å": 2.84, "is_the_defect's_own_atom": false}], "from_the_chosen_site_Å": 3.21, "from_the_other_charges'_forms_Å": {"0": 1.0, "−2": 2.8}, "film's_change": {"furthest_move": "O by 1.40 Å", "move_over_0.5_Å": "9 O, 4 Zn and 2 In", "bonds_broken": "3 In–O and 9 Zn–O", "bonds_made": "3 In–O and 5 Zn–O"}, "formation_energy_eV": {"HSE06, relaxed": 0.98}}}, {"charge": "−2", "starting_structures": "39", "it_is": "an oxide ion", "its_anions": [{"atom": "O", "its_metals_(and_how_many_O_each_has)": "Zn at 1.97 Å (5 O), In at 2.11 Å (5 O), In at 2.11 Å (6 O), Zn at 2.33 Å (5 O)", "Bader_charge_e": -1.27}], "from_the_chosen_site_Å": 3.08, "film's_change": {"furthest_move": "O by 1.40 Å", "move_over_0.5_Å": "9 O, 4 Zn and 1 In", "bonds_broken": "4 In–O and 7 Zn–O", "bonds_made": "2 In–O and 7 Zn–O"}, "atoms_within_3.5_Å_xyz": "O 0.00 0.00 0.00; Zn -1.75 -0.51 0.74; In 1.13 1.49 0.98; In 0.15 0.62 -2.01; Zn 0.48 -1.94 1.19; O -0.32 -0.33 2.61; O -0.83 -2.58 -0.14; O 1.24 2.32 -0.94; O -1.97 -0.09 -2.13; O 2.15 -0.12 -2.32; O 2.33 -2.05 0.61; O -0.52 2.68 1.66; Zn 3.09 -0.69 -0.60; O -2.85 1.07 1.16; Zn -1.64 -2.04 -1.96; O 3.25 1.05 0.65; Zn -1.68 1.29 2.76", "its_own_atoms'_wavenumbers_cm⁻¹": [539, 502, 276], "formation_energy_eV": {"r²SCAN": -0.45, "HSE06": -0.56, "DD-PBE0": -1.2, "HISS": -1.56, "HSE06, relaxed": -0.61}, "of_which_the_images'_correction_in_r²SCAN_eV": 0.27, "to_add_for_a_free_energy_eV": {"against": "0.2 bar of O₂"}}], "between_the_charges'_forms_in_r²SCAN_Å": {"0 and −1": 1.0, "0 and −2": 1.9, "−1 and −2": 2.8}, "levels_from_the_conduction_edge_eV": {"(0/−2)": {"r²SCAN": -0.53, "HSE06": -0.66, "DD-PBE0": -0.98, "HISS": -1.08, "HSE06, relaxed": -0.68}, "(0/−1)": {"r²SCAN": 0.29, "HSE06": 0.34, "DD-PBE0": 0.03, "HISS": -0.03, "HSE06, relaxed": 0.23}, "(−1/−2)": {"r²SCAN": -1.35, "HSE06": -1.66, "DD-PBE0": -1.99, "HISS": -2.14, "HSE06, relaxed": -1.59}}, "those_levels_over_the_valence_edge_eV": {"(0/−2)": {"r²SCAN": 0.48, "HSE06": 1.47, "DD-PBE0": 1.86, "HISS": 1.94, "HSE06, relaxed": 1.49}, "(0/−1)": {"r²SCAN": 1.3, "HSE06": 2.48, "DD-PBE0": 2.87, "HISS": 2.99, "HSE06, relaxed": 2.4}, "(−1/−2)": {"r²SCAN": -0.35, "HSE06": 0.47, "DD-PBE0": 0.86, "HISS": 0.88, "HSE06, relaxed": 0.59}}, "correlation_energy_U,_the_second_electron's_level_less_the_first's_eV": {"r²SCAN": -1.65, "HSE06": -2.0, "DD-PBE0": -2.02, "HISS": -2.11, "HSE06, relaxed": -1.81}, "stablest_of_these_charges_at_the_conduction_edge,_before_any_hop": {"r²SCAN": "−2", "HSE06": "−2", "DD-PBE0": "−2", "HISS": "−2", "HSE06, relaxed": "−2"}, "those_methods_agree_on_it": true, "notes": ["At charge −2, the film doesn't go back once the defect is undone, but in r²SCAN stays 0.59 eV over where it began.", "At charge −1, r²SCAN's search also reached a form that is 0.51 eV lower, but isn't counted, as it spreads its hole over many atoms.", "In r²SCAN the level (−1/−2) is under the valence edge, so that charge's holes would rather be in the band."], "note_on_the_runs": "A run of rough relaxations has up to four, with the time of all and the steps of the longest.", "run_times": ["rough r²SCAN relaxations of a search, in our DFT code, 37 runs (153 to 154 atoms): 104 to 2,468 s each on 4 vCPUs (AMD EPYC, Intel Xeon).", "relaxations with a learned potential, and not DFT, 2 runs (154 atoms): 8 s each on one shared H100.", "r²SCAN relaxation and single point, in our DFT code, 5 runs (153 to 154 atoms): 148 to 448 s each on 8 vCPUs (AMD EPYC, Intel Xeon).", "single points in HSE06, DD-PBE0, HISS, with the search for lower states, in our DFT code, 3 runs (154 atoms): 485 to 4,777 s each on 16 vCPUs (AMD EPYC, Intel Xeon).", "HSE06 relaxation and single point, in our DFT code, 3 runs (154 atoms): 287 to 1,227 s each on 16 vCPUs (AMD EPYC).", "r²SCAN force constants by finite differences, in our DFT code, 3 runs (153 to 154 atoms): 135 to 769 s each on 8 vCPUs (AMD EPYC, Intel Xeon).", "HSE06 relaxation and single point, in our DFT code (154 atoms): 52 s on one H100.", "the molecule O₂ in each method, in our DFT code (2 atoms): 72 s on one H200.", "rough r²SCAN relaxations of a search, in our DFT code (153 atoms): 53 s on 8 vCPUs (AMD EPYC).", "single points in HSE06, DD-PBE0, HISS, with the search for lower states, in our DFT code (153 atoms): 40 s on one H200.", "HSE06 relaxation and single point, in our DFT code (153 atoms): 17 s on one H200.", "single points in r²SCAN, HSE06, DD-PBE0, HISS, with the search for lower states, in our DFT code (153 atoms): 93 s on one H200.", "single points in HSE06, with the search for lower states, in our DFT code (153 atoms): 32 s on one H200."]}